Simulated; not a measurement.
{"formula": "MgPd5S", "space_group": "P4/mmm", "property": "Bader charges", "method": {"name": "r²SCAN, with Bader's analysis of the density", "program": "our DFT code", "known_error": "In our tests on over 100 crystals, our DFT code's and VASP's mean charges of an element differed by 0.01 e in the median, and by about 0.3 e at most, in perchlorates, where our DFT code's match a calculation with all the electrons."}, "notes": ["Sites are numbered by element in the order of the structure's list, and are given only where an element's atoms differ by 0.05 e or more.", "A Bader charge is not an oxidation state: in a salt it's usually smaller, and in an alloy it also counts how the atoms share the space.", "Our own script averages the atoms' charges, and gives any maximum of the density on a bond between two like atoms of a non-metal or metalloid to those atoms.", "Electrons between the atoms, as in an electride, count as an atom's unless the density has a maximum there."], "values": {"mean_charges_e": {"Mg": 1.62, "Pd": -0.25, "S": -0.38}, "charges_of_unlike_sites_e": {"Pd1": -0.55, "Pd2": -0.17}, "mean_basin_volumes_Å3": {"Mg": 5.4, "Pd": 17.5, "S": 13.7}}, "structure": {"cell": {"a": 3.941, "c": 6.867}, "sites": [["Mg", "1a", 0, 0, 0], ["Pd", "1c", 0.5, 0.5, 0], ["Pd", "4i", 0, 0.5, 0.2891], ["S", "1d", 0.5, 0.5, 0.5]], "relaxed_in": "r²SCAN", "starting_structure": "a calculated one, made by putting other elements into a structure from the Materials Project or the Crystallography Open Database and relaxing it with the learned potential PET-OMat"}, "ground_state": {"method": "r²SCAN", "program": "our DFT code", "energy_above_hull_meV_per_atom": 30, "magnetic_order": "none"}, "run_times": {"this_property": ["Our DFT code, r²SCAN single point with Bader charges (7 atoms, 810 k-points): 17 s on 4 vCPUs (AMD EPYC)."]}}